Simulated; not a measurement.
{"formula": "Fe5Pt", "space_group": "P4/mmm", "property": "relaxed structure and formation energy", "method": {"name": "r²SCAN", "program": "dft", "known_error": "On magnetic metals in our tests, it missed measured formation enthalpies by 0.08 eV per atom and volumes by 2% on average. Its competing phases and elements may have used one too. Put on one zero, their energies agreed within 0.13 meV per atom in nine of ten, but about one magnetic run in fifty ended in another state."}, "notes": ["A learned potential took the relaxation's first steps, and DFT finished it. No distortion of lower symmetry was looked for, except any that an order of spins or orbitals brings, so the crystal may be unstable against one.", "The values with spin–orbit coupling rest on a further run, with no atom moved and the spins started along c. All the others leave it out.", "The hull is built from a list of measured and predicted phases of these elements, in the same method. Most of those were relaxed by a learned potential and then loosely by DFT, which in a few left the potential's cell as it was.", "In our tests the cohesive energies of 22 transition metals missed by 0.4 eV per atom on average, and a compound carries its elements' errors in proportion.", "The states at the Fermi level are averaged over about 0.1 eV.", "A label such as Fe1 counts that element's sites, in the structure's order.", "The formation energy is relative to ferromagnetic bcc Fe and fcc Pt.", "r²SCAN puts the magnetic metals Cr, Fe and Co too low in energy beside many of their compounds, so one that has been made can seem unstable, most of all where that element is among its competing phases. In our tests, the formation energies of CoSb, Co₂P, Zr₂Co, HfCo₂, FeGe, FeSi and Cr₃Si lay about 0.1 to 0.2 eV per atom above measured ones, but those of Pt's alloys with Cr or Fe (CrPt₃, FePt, FePt₃ and Fe₃Pt) lay about as far below.", "r²SCAN can give a metal moments that are too large, or that the real one lacks, and can choose the wrong order."], "structure": {"cell": {"a": 2.889, "c": 8.983}, "sites": [["Fe", "1a", 0, 0, 0], ["Fe", "2g", 0, 0, 0.3143], ["Fe", "2h", 0.5, 0.5, 0.1589], ["Pt", "1d", 0.5, 0.5, 0.5]], "relaxed_in": "r²SCAN", "before_relaxation": {"source": "a calculated one from the Alexandria database", "space_group": "P4/mmm", "cell": {"a": 2.88, "c": 9.032}, "sites": [["Fe", "1a", 0, 0, 0], ["Fe", "2g", 0, 0, 0.3117], ["Fe", "2h", 0.5, 0.5, 0.1576], ["Pt", "1d", 0.5, 0.5, 0.5]]}}, "values": {"formation_energy_eV_per_atom": -0.126, "energy_above_hull_meV_per_atom": 33, "cohesive_energy_eV_per_atom": 4.96, "band_gap_eV": 0.0, "states_at_fermi_level_per_eV_per_atom": 0.54, "unenhanced_sommerfeld_coefficient_mJ_per_K2_per_mol_of_atoms": 1.26, "density_g_per_cm3": 10.51, "volume_Å3_per_atom": 12.5, "magnetic_order": "ferromagnetic", "kind_of_order_is_decided_in_this_method": true, "net_moment_μB_per_formula_unit": 14.62, "formation_energy_with_spin_orbit_eV_per_atom": -0.122, "band_gap_with_spin_orbit_eV": 0.0, "states_at_fermi_level_with_spin_orbit_per_eV_per_atom": 0.58, "dimensions_of_bonding": 3, "is_polar": false, "nearest_neighbours_Å": {"Fe–Fe": 2.47, "Fe–Pt": 2.64}, "neighbours": {"Fe1": "14 Fe (8 at 2.49, 2 at 2.82 and 4 at 2.89 Å)", "Fe2": "9 Fe (4 at 2.47, 1 at 2.82 and 4 at 2.89 Å) and 4 Pt at 2.64 Å", "Fe3": "13 Fe (8 at 2.47 to 2.49 and 5 at 2.86 to 2.89 Å)", "Pt": "8 Fe at 2.64 Å and 4 Pt at 2.89 Å"}, "lowest_mixture_of_other_formulas": [{"formula": "Fe8Pt", "space_group": "R-3", "share_of_atoms": 0.6, "formation_energy_eV_per_atom": -0.118, "structure_is_from": "our own calculations"}, {"formula": "Fe3Pt", "space_group": "Pm-3n", "share_of_atoms": 0.4, "formation_energy_eV_per_atom": -0.207, "structure_is_from": "Alexandria"}], "energy_above_that_mixture_meV_per_atom": 28}, "notes_on_the_results": {"notes": ["The crystal lies 33 meV per atom above another structure of this formula, one from Alexandria in space group Cmmm. That structure has a formation energy of −0.160 eV per atom and 12.5 Å³ per atom, and is listed with 6 atoms in its primitive cell. On its own mesh of k-points, that structure's gap is zero in r²SCAN.", "The Fe₃Pt in the mixture lies 52 meV per atom below a measured form, which is in space group Pm-3m (COD 1523353)."]}, "run_times": {"relaxation_and_ground_state": ["The learned potential PET-OMat, first guess at the structure, which DFT may not use (6 atoms): 10 s on 4 vCPUs (AMD EPYC).", "r²SCAN single point, 23 runs: from 7 s (6 atoms, 128 k-points, spin-polarised) to 37 s (12 atoms, 200 k-points, spin-polarised, light settings) on 4 vCPUs (AMD EPYC), summing to 7.8 min.", "r²SCAN single point, 5 runs (12 atoms, spin-polarised): from 7 s (200 k-points, light settings) to 16 s (576 k-points) on 16 vCPUs (AMD EPYC), summing to 53 s.", "r²SCAN relaxation (6 atoms, 486 k-points, spin-polarised, 6 steps): 27 s on 4 vCPUs (AMD EPYC).", "r²SCAN relaxation, 3 runs (12 atoms, spin-polarised): from 18 s (324 k-points, 6 steps) to 70 s (270 k-points, 9 steps) on 16 vCPUs, summing to 1.9 min.", "r²SCAN single point, 2 runs (6 atoms, 432 k-points, spin-polarised, light settings): 22 to 25 s each on 4 vCPUs (AMD EPYC).", "r²SCAN single point, 2 runs (12 atoms, 200 k-points, spin-polarised, light settings): 99 s to 1.7 min each on 16 vCPUs (AMD EPYC).", "r²SCAN single point, with its SCF unconverged (12 atoms, 200 k-points, spin-polarised, light settings): 3.0 min on 4 vCPUs (AMD EPYC).", "r²SCAN single point with band energies (6 atoms, 1,152 k-points, bands at 256 k-points, spin-polarised): 17 s on 16 vCPUs (AMD EPYC).", "r²SCAN single point with density of states (6 atoms, 288 k-points, 2,304-point k-mesh for the density of states, spin-polarised): 32 s on 4 vCPUs (AMD EPYC).", "r²SCAN+SOC single point with density of states (6 atoms, 288 k-points, 2,304-point k-mesh for the density of states): 67 s on 16 vCPUs (AMD EPYC).", "Together these used 2.9 vCPU-hours."]}}